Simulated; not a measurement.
{"kind": "the pinning of a ferroelectric domain wall by a point defect", "material": "HfO₂", "phase": "the polar orthorhombic phase (Pca2₁), with its long axis a, its polar and spacer layers of oxygen stacked along b, and its polar axis c. Its non-polar parent is taken as the cubic fluorite", "condition": "on its own relaxed lattice", "wall": "180° wall on (010), with the tetragonal pattern kept and the polar layers in register", "domains": "B is A under the operation (−a,b,−c) about a cation's site of the cubic fluorite. The tetragonal pattern is the oxygen columns' alternating shift along a.", "route": "As the wall moves, each oxygen stays within its own tetrahedron of cations.", "defect": "Sc in place of Hf, with a charge of −1", "site": "at (0, 0, 0) of the non-polar parent's cell", "method": "Plane-wave PAW DFT at 0 K, with no applied field and no zero-point energy, in our DFT code, whose builds are named with the runs below. The main method is r²SCAN+rVV10, on whose forces the structures were relaxed. The periodic cell has 216 sites and two walls, and is 45 Å long. Its vectors are held at the clean cell's, midway through a step. The defect repeats every 7.3 Å along the wall, one to 53 Å², and every energy is for that area. A uniform background balances its charge, with no correction. Its images make a charged sheet, whose field can attract a wall that is more polarisable than a domain. One wall was put at 4 places, 5.0 Å apart. At each, the defect began on its own site, wherever the switching had carried that, and its diffusion wasn't searched. Deep in a domain the defect lies 13.8 Å or more from either wall. Each time DFT relaxed it, the learned potential PET-MAD then relaxed 11 shaken copies, and DFT tried the lowest other forms that it found, and those from the wall's other places, if any. PET-MAD also relaxed up to 8 starts each time with one nearby oxygen moved by about 1 Å. DFT tried up to three low forms from those, and any like forms from the other places, short of a hop, which lowered none of the structures. A wall's stated distance leaves out any slide or lean of under a fifth of a step. At its lowest place, the host's moves and any empty site count from a clean cell whose wall lies only about there, which can shift them by 0.1 Å or more. A climbing elastic band joins each place to the next. It began on the clean wall's path, and on another too where PET-MAD found a lower one from other orders of the moving rows. The values in r²SCAN, PBEsol, LDA and HSE06 are single points on the main method's structures, stretched to each one's own lattice, which tend to agree better than separate relaxations would. At this wall the LDA can favour the form halfway through a step, where it usually has no point. So its barriers, which count from a band's ends, can lie far under its highest climbs, as they did by 21 to 69% in three alloys that are rich in Zr. Our DFT code's energies are on a shifted 2×2×1 k-mesh, at a cutoff of 540 eV (510 in HSE06). Its search for lower electronic states was on for each of those points, which were closed shells, without spin.", "numerical_checks": "For 55 cases in AlN, GaN and ZnO, a cell of 1.5 or 2 times the area, with longer columns, changed 54 bindings by 0.012 eV on average (7% of their mean size, and 0.15 eV at most, though some under 0.04 eV rose by half or more), and one by 0.22 eV, or 46% (GaN's N vacancy with a charge of +3, which took another form in the wider cell). But the barrier through the defect, less the clean wall's, fell in 46 of the 47 that have one, on average by about 100% of its mean size, and in nine enough to change its sign. For three defects in PbTiO₃, at 2.25 times the area, those two changes were 27% and 87%. For six at HfO₂'s Pbca wall, at twice the area, they were 7% and 104%, and for a charged vacancy the second changed sign. At another of HfO₂'s (010) walls three bindings fell by 8 to 38%, most for a charged vacancy that had held the wall partway through a step. So barriers, and such bindings, hold only for the cell that is named. Other walls of fluorites, and the niobates, hadn't been compared so. In 16 cases VASP's bindings on the same structures differed by 4% on average. Three times as many shaken copies changed none of 15 defects in AlN, HfO₂ and PbTiO₃ by over 1 meV, but shakes can miss a lower form altogether. Only fluorites can have had such starts, and the method says if they did. ", "series": ["The 180° wall on (010), with the tetragonal pattern kept and the polar layers in register, moving so that each oxygen stays within its own tetrahedron of cations, in HfO₂, on its own relaxed lattice, with a defect at (0, 0, 0) of the non-polar parent's cell, in a supercell of 216 sites, changing the defect", "The 180° wall on (010), with the tetragonal pattern kept and the polar layers in register, moving so that each oxygen stays within its own tetrahedron of cations, with Sc in place of a cation, with a charge of −1, at (0, 0, 0) of the non-polar parent's cell, in a supercell of 216 sites, changing the crystal"], "lab_check": "No measured wall energy, barrier or binding energy was found for HfO₂ or ZrO₂, so these values are unchecked. Of the first twelve 180° walls calculated in Hf₀.₅Zr₀.₅O₂, the main method's lowest is the one that is locally Pbca, which is the one that has been imaged (PMC8814215). That is a weak test, since earlier calculations agree. A preprint's line scans find more La at two of HfO₂'s walls than in the domains (arXiv:2603.15041), and our mark, set beforehand, was that La paired with a vacancy binds by over 0.05 eV at more than half of the walls. It does so at four of the six that were calculated, one of them by only 0.07 eV, and the other two give no binding, since the vacancy hops. That too is weak, as it tests only a sign, and our rule for telling a hop was settled after those runs.", "frame": "The wall lies in the xy plane, with the domain A above it and B below, and a step moves it upwards, so that B grows. From the non-polar parent, A's cations are shifted against its anions towards +x, and B's towards −x, and at a 90° wall both towards +z as well. A row is a line of atoms along x.", "meanings": "The binding energy is how far the lowest of the wall's places lies below the defect deep in the domain that it prefers. It's about zero or negative for a defect that repels the wall. The highest climb is the largest rise from any place to a later one as the wall passes, where steps beyond those calculated are taken to have the clean barrier.", "binding_energy_eV": {"r²SCAN+rVV10": 0.0, "r²SCAN": 0.0, "PBEsol": 0.001, "LDA": 0.002, "HSE06": 0.001}, "energy_deep_in_B_less_that_deep_in_A_eV": {"r²SCAN+rVV10": -0.001, "r²SCAN": 0.0, "PBEsol": -0.001, "LDA": -0.001, "HSE06": 0.001}, "clean_wall's_barrier_eV": {"r²SCAN+rVV10": 0.264, "r²SCAN": 0.282, "PBEsol": 0.234, "LDA": 0.191, "HSE06": 0.254}, "barrier_of_the_step_through_the_defect_upwards_and_downwards_eV": {"r²SCAN+rVV10": [0.303, 0.201], "r²SCAN": [0.305, 0.208], "PBEsol": [0.274, 0.178], "LDA": [0.255, 0.149], "HSE06": [0.281, 0.185]}, "highest_climb_to_pass_the_defect_upwards_and_downwards_eV": {"r²SCAN+rVV10": [0.442, 0.442], "r²SCAN": [0.433, 0.433], "PBEsol": [0.404, 0.403], "LDA": [0.401, 0.399], "HSE06": [0.4, 0.399]}, "agreement": "Every method puts the defect's binding energy to the wall within 0.02 of zero. The methods disagree on the sign of the barrier of the step through the defect, as the mean of its two directions, less the clean wall's, and span 142% of the largest value. The methods agree on the sign of the highest climb to pass the defect, in the harder direction, less the clean wall's barrier, and span 30% of the largest value.", "as_the_wall_passes": {"states": ["defect deep in A", "wall 8.8 Å below the defect", "top of band 1", "wall 3.8 Å below the defect", "top of band 2", "wall 1.3 Å above the defect", "top of band 3", "wall 6.2 Å above the defect", "defect deep in B"], "energies_eV": {"r²SCAN+rVV10": [0.0, -0.001, 0.35, 0.064, 0.368, 0.166, 0.441, 0.004, -0.001], "r²SCAN": [0.0, 0.0, 0.351, 0.059, 0.364, 0.156, 0.433, 0.005, 0.0], "PBEsol": [0.0, -0.001, 0.321, 0.057, 0.332, 0.153, 0.403, 0.003, -0.001], "LDA": [0.0, -0.003, 0.304, 0.061, 0.315, 0.167, 0.398, 0.002, -0.001], "HSE06": [0.0, -0.001, 0.32, 0.052, 0.333, 0.149, 0.399, 0.005, 0.001]}}, "in_r²SCAN+rVV10": {"clean_wall_energy_mJ_per_m2": 420, "single_domain": {"lattice_Å": {"a": 5.231, "b": 5.018, "c": 5.043}, "change_of_polarisation_as_the_wall_passes_by_Berry_phases_µC_per_cm2": 108.0}, "deep_in_A": {"Sc in place of Hf": {"distances_to_the_nearest_counter_ions_Å": [2.05, 2.14, 2.15, 2.17, 2.2, 2.24, 2.29, 3.28], "Bader_charge": 2.14}, "furthest_move_of_a_host_atom": "O, by 0.07 Å"}, "deep_in_B": {"Sc in place of Hf": {"distances_to_the_nearest_counter_ions_Å": [2.05, 2.14, 2.15, 2.17, 2.2, 2.24, 2.29, 3.28], "Bader_charge": 2.13}, "furthest_move_of_a_host_atom": "O, by 0.07 Å"}, "at_the_lowest_of_the_wall's_places": {"Sc in place of Hf": {"distances_to_the_nearest_counter_ions_Å": [2.05, 2.13, 2.15, 2.16, 2.2, 2.23, 2.29, 3.27], "Bader_charge": 2.13}, "furthest_move_of_a_host_atom": "O, by 0.07 Å"}}, "from_the_last_filled_level_to_the_first_empty_one_on_the_k-mesh_deep_in_A_deep_in_B_and_at_the_lowest_place_eV": {"about": "The charged sheet bends the bands across this cell, which can narrow these by 1 eV or more, and in a squat cell its images can widen them. So they're neither the crystal's gap nor a lone defect's level.", "r²SCAN+rVV10": [4.72, 4.72, 4.74], "HSE06": [5.8, 5.8, 5.82], "with_the_walls_and_no_defect": {"r²SCAN+rVV10": 4.94, "HSE06": 6.09}}, "structure_in_r²SCAN+rVV10": {"about": "The atoms within 3.9 Å of the defect at the lowest of the wall's places, in Å from it.", "atoms": ["Sc 0.000 0.000 0.000", "O 0.705 -0.870 -1.719", "O -1.241 -1.435 0.976", "O 0.739 1.758 -0.994", "O -1.855 0.526 -0.983", "O 1.295 1.085 1.412", "O -1.254 1.211 1.398", "O 1.307 -1.588 1.002", "O -1.836 -2.107 -1.707", "Hf -2.494 2.258 0.020", "Hf 2.536 2.254 0.018", "Hf -2.478 -0.356 2.305", "O 3.250 0.515 -0.980", "Hf 2.525 -0.353 2.306", "Hf 0.028 2.594 2.313", "Hf 0.021 -2.615 2.305", "O 0.702 -0.867 3.331", "Hf 2.497 -0.347 -2.640", "Hf -2.523 -0.338 -2.647", "O 0.698 -3.477 -0.965", "Hf 0.002 2.597 -2.644", "Hf -0.005 -2.605 -2.643", "Hf -2.507 -2.977 0.018"]}, "run_times": ["r²SCAN+rVV10 relaxation of the unit cell in our DFT code, with starts or steps proposed by the learned potential PET-MAD, and its Berry phases (12 atoms): 73 s on 8 vCPUs (AMD EPYC).", "r²SCAN+rVV10 relaxations and elastic bands of a clean wall in our DFT code, with starts or steps proposed by the learned potential PET-MAD (108 atoms): 2,751 s on 8 vCPUs (AMD EPYC).", "r²SCAN+rVV10 single points in our DFT code, with a search for lower electronic states (108 atoms): 905 s on 8 vCPUs (AMD EPYC).", "r²SCAN+rVV10 relaxations and elastic bands of the clean wall in the defect's cell, in our DFT code, with starts or steps proposed by the learned potential PET-MAD (216 atoms): 2,625 s on 32 vCPUs (AMD EPYC).", "r²SCAN+rVV10 relaxations of the defect with the wall at one place, in our DFT code, with starts or steps proposed by the learned potential PET-MAD, 6 runs (216 atoms): 245 to 642 s each on 16 vCPUs (AMD EPYC, Intel Xeon).", "r²SCAN+rVV10 relaxations in our DFT code, where the defect's forms at the wall's places differed, from each other's: 9 s on 16 vCPUs (Intel Xeon).", "a search by the learned potential PET-MAD for forms of the defect with one anion moved far, and r²SCAN+rVV10 relaxations in our DFT code of any low ones, 6 runs: 110 to 133 s each on 16 vCPUs (AMD EPYC, Intel Xeon).", "r²SCAN+rVV10 elastic bands of one step of the wall, in our DFT code, with starts or steps proposed by the learned potential PET-MAD, 3 runs (216 atoms): 2,211 to 4,014 s each on 16 vCPUs (AMD EPYC, Intel Xeon).", "r²SCAN+rVV10 single points in our DFT code, with a search for lower electronic states, 2 runs (216 atoms): 1,195 to 2,682 s each on 16 vCPUs (AMD EPYC).", "r²SCAN relaxation of the unit cell in our DFT code, with starts or steps proposed by the learned potential PET-MAD, and its Berry phases (12 atoms): 61 s on 8 vCPUs (AMD EPYC).", "r²SCAN single points in our DFT code, with a search for lower electronic states, 2 runs (216 atoms): 1,281 to 6,289 s each on 16 vCPUs (AMD EPYC, Intel Xeon).", "PBEsol relaxation of the unit cell in our DFT code, with starts or steps proposed by the learned potential PET-MAD, and its Berry phases (12 atoms): 63 s on 8 vCPUs (AMD EPYC).", "PBEsol single points in our DFT code, with a search for lower electronic states, 2 runs (216 atoms): 302 to 628 s each on 16 vCPUs (AMD EPYC).", "LDA relaxation of the unit cell in our DFT code, with starts or steps proposed by the learned potential PET-MAD, and its Berry phases (12 atoms): 55 s on 8 vCPUs (AMD EPYC).", "LDA single points in our DFT code, with a search for lower electronic states, 2 runs (216 atoms): 310 to 1,870 s each on 16 vCPUs (AMD EPYC, Intel Xeon).", "HSE06 relaxation of the unit cell in our DFT code, with starts or steps proposed by the learned potential PET-MAD (12 atoms): 63 s on 8 vCPUs (AMD EPYC).", "HSE06 single points in our DFT code, with a search for lower electronic states (216 atoms): 168 s on one H200.", "HSE06 single points in our DFT code, with a search for lower electronic states (216 atoms): 17,998 s on 32 vCPUs (AMD EPYC 9755)."]}